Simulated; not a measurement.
{"formula": "MgZnSeS", "space_group": "P3m1", "property": "Seebeck coefficient against doping and temperature", "of": {"carriers": "electrons"}, "method": {"name": "Boltzmann equation at a constant relaxation time, on HSE06's bands with spin–orbit coupling, as our own script fitted them to its levels and r²SCAN's", "program": "The DFT code and BoltzTraP2 26.3.1", "known_error": "In our only tests with gaps over 1 eV in r²SCAN, on three oxides and TiCoSb, whose gaps reach 2.2 eV, it fell short of all 14 measured coefficients, typically by a third."}, "notes": ["BoltzTraP2 interpolated the bands from 141 k-points that symmetry leaves distinct, and misses further points near the edges by about 1 meV.", "Each mass is that of one parabolic band with as many electrons and the same conductivity or Seebeck coefficient.", "The values without an axis are for grains of all orientations side by side.", "While one sign of carrier conducts, the coefficient depends on how the relaxation time changes with energy, and not on its length. The second set of values has scattering in proportion to the density of states, which in doped crystals missed measurements by more, nearly always falling short, and sometimes had the wrong sign.", "The highest power factor is sought among the dopings of 10¹⁷ to 10²¹ per cm³ that give the coefficient the carriers' own sign, and leave the Fermi level within 0.5 eV of the gap.", "Doping only moves the Fermi level in the static crystal's bands, which is crude at 10²¹ per cm³. Phonon drag and polarons are left out, and whether the crystal can be so doped or so heated isn't calculated.", "The remaining notes are on the crystal's structure and ground state.", "The gap in r²SCAN is typically 20 to 30% too narrow, by our tests."], "caution": "Some of these results are doubtful; see the notes after them.", "values": {"net_doping_per_cm3": [1e+18, 1e+19, 1e+20, 1e+21], "seebeck_coefficient_microvolt_per_K": {"300 K": [-277, -109, -28, null], "600 K": [-367, -181, -56, null], "900 K": [-421, -230, -82, null]}, "seebeck_coefficient_with_scattering_by_density_of_states_microvolt_per_K": {"300 K": [-229, -74, -12, null], "600 K": [-315, -134, -25, null], "900 K": [-366, -178, -40, null]}, "seebeck_coefficient_by_axis_microvolt_per_K": {"a": {"300 K": [-277, -109, -28, null], "600 K": [-367, -181, -56, null], "900 K": [-422, -230, -83, null]}, "c": {"300 K": [-277, -109, -27, null], "600 K": [-366, -180, -54, null], "900 K": [-420, -229, -80, null]}}, "conductivity_over_relaxation_time_1e18_per_ohm_m_s": {"300 K": [0.15, 1.4, 12, null], "600 K": [0.14, 1.4, 12, null], "900 K": [0.14, 1.3, 11, null]}, "conductivity_over_relaxation_time_by_axis_1e18_per_ohm_m_s": {"a": {"300 K": [0.16, 1.6, 13, null], "600 K": [0.15, 1.5, 13, null], "900 K": [0.15, 1.4, 12, null]}, "c": {"300 K": [0.13, 1.2, 9.7, null], "600 K": [0.12, 1.2, 9.6, null], "900 K": [0.11, 1.1, 9.3, null]}}, "fermi_level_above_the_conduction_band_bottom_eV": {"300 K": [-0.01, 0.08, 0.38, null], "600 K": [-0.09, 0.06, 0.37, null], "900 K": [-0.18, 0.01, 0.35, null]}, "conductivity_mass_in_electron_masses": {"300 K": [0.19, 0.19, 0.24, null], "600 K": [0.2, 0.2, 0.24, null], "900 K": [0.21, 0.21, 0.25, null]}, "seebeck_mass_in_electron_masses": {"300 K": [0.18, 0.19, 0.2, null], "600 K": [0.19, 0.19, 0.2, null], "900 K": [0.19, 0.19, 0.21, null]}, "highest_power_factor_over_relaxation_time_1e10_W_per_m_K2_s": {"300 K": 1.8, "600 K": 4.8, "900 K": 8.6}, "doping_at_that_power_factor_per_cm3": {"300 K": 7e+18, "600 K": 2e+19, "900 K": 4e+19}, "seebeck_coefficient_at_that_power_factor_microvolt_per_K": {"300 K": -135, "600 K": -136, "900 K": -136}, "gap_of_these_bands_eV": 2.96}, "structure": {"cell": {"a": 4.017, "c": 6.525}, "sites": [["Mg", "1a", 0, 0, 0], ["Zn", "1b", "1/3", "2/3", 0.4746], ["Se", "1a", 0, 0, 0.6025], ["S", "1b", "1/3", "2/3", 0.116]], "relaxed_in": "r²SCAN", "starting_structure": "a calculated one, made by putting other elements into a structure from the Materials Project or the Crystallography Open Database and relaxing it with the learned potential PET-OMat"}, "ground_state": {"method": "r²SCAN", "program": "dft", "energy_above_hull_meV_per_atom": 24, "magnetic_order": "none"}, "notes_on_the_results": {"notes": ["The bands are r²SCAN's, corrected by a fit to HSE06's own levels at 60 k-points. Near the edges the fit misses a point that is left out of it by about 1 meV, on average.", "The bands have a gap of 2.96 eV, against a gap of 2.47 eV in r²SCAN with spin–orbit coupling.", "Within 0.3 eV of their bottom, the conduction bands have minima at Γ (one valley).", "A null Seebeck coefficient at one doping is where the Fermi level would lie over 0.5 eV beyond the gap, which wasn't calculated."]}, "run_times": {"this_property": ["r²SCAN+SOC single point with band energies, 6 runs (4 atoms, 144 k-points): from 10 s (bands at 12 k-points) to 17 s (bands at 54 k-points) on 4 vCPUs (AMD EPYC), summing to 81 s.", "Gaussian-process model of a hybrid's correction to the bands, 3 runs: 1 to 2 s each on 4 vCPUs (AMD EPYC), summing to 4 s.", "HSE06+SOC single point with band energies, 2 runs (4 atoms, 75 k-points, light settings): 63 s (bands at 20 k-points) and 73 s (bands at 28 k-points) on 16 vCPUs (AMD EPYC).", "BoltzTraP2, band interpolation and Boltzmann transport (4 atoms, 8 bands, 141 irreducible k-points): 18 s on 4 vCPUs (AMD EPYC).", "BoltzTraP2, band interpolation and search for valleys (4 atoms, 8 bands, 141 irreducible k-points): 17 s on 4 vCPUs (AMD EPYC).", "Together these used 44 vCPU-minutes."]}}